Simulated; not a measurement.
{"formula": "V7Ni", "space_group": "Im-3m", "property": "magnetic moments under pressure", "method": {"name": "r²SCAN, from cells of slightly less and more volume with the shape and atoms relaxed, at 0 K", "program": "dft", "known_error": "In our tests of r²SCAN on three strongly magnetic metals, the net moment's fall with pressure was within 12% of the measured one in two of them, but three times too small in YFe₂, and in 29 crystals whose d ln m/d ln V was 1 or more, another meta-GGA found no magnetic order in half, and typically differed by a factor of two in the rest."}, "caution": "The crystal's structure or ground state is in some doubt; see the notes after the results.", "structure": {"cell": {"a": 5.901}, "sites": [["V", "6b", 0, 0.5, 0.5], ["V", "8c", 0.25, 0.25, 0.25], ["Ni", "2a", 0, 0, 0]], "relaxed_in": "r²SCAN", "starting_structure": "a calculated one, made by putting other elements into a structure from the Materials Project or the Crystallography Open Database and relaxing it with the learned potential PET-OMat"}, "values": {"log_moment_slope_with_log_volume": 9.07, "hydrostatic_bulk_modulus_GPa": 177}, "ground_state": {"method": "r²SCAN", "program": "dft", "energy_above_hull_meV_per_atom": 33, "magnetic_order": "antiferromagnetic"}, "notes_on_the_results": {"notes": ["With 2% less and more volume (steps of 0.02 in ln V), and the shape and atoms relaxed, in the same magnetic order, the pressure changes by +3.69 and −3.40 GPa, which is a bulk modulus of 177 GPa.", "The integral of the spin density's size, which is 0.32 μB per atom, changes by −19.50% when squeezed and by +16.77% when stretched, so d ln m/d ln V is 9.07.", "The remaining notes are on the crystal's structure and ground state.", "Another structure of this formula, one from Alexandria in space group I4/mmm, lies 11 meV per atom below the crystal.", "DFT often gives a metal weak moments that the real one lacks, so this one's may not be real.", "In its magnetic order, a distortion strains the crystal by up to 0.3%, which is averaged out in the structure that is given."]}, "run_times": {"this_property": ["r²SCAN relaxation in a fixed cell, 6 runs (16 atoms, 432 k-points, spin-polarised, 1 step): 25 to 49 s each on 16 vCPUs (Intel Xeon), summing to 3.8 min."]}}